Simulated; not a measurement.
{"formula": "SnSeS", "space_group": "P6_3mc", "property": "spin–orbit splittings at the band edges", "method": {"name": "r²SCAN with spin–orbit coupling", "program": "dft", "known_error": "In our tests on 11 semiconductors with no atom heavier than tellurium, r²SCAN's split-off energies were typically 5% under the measured ones (in Carrier and Wei, arXiv:cond-mat/0403409), while its gaps are usually too narrow, and its spin splittings have had only one test against measurement (Sakano et al., arXiv:1205.3005)."}, "notes": ["The bands, and so the gap, were made self-consistent with spin–orbit coupling, with no atom moved.", "The remaining notes are on the crystal's structure and ground state.", "With spin–orbit coupling a gap in r²SCAN+rVV10 is usually too narrow, so it needn't be nearer the real one than the gap without."], "caution": "The crystal's structure or ground state is in some doubt; see the notes after the results.", "values": {"r²SCAN_gap_without_the_coupling_eV": 1.06, "r²SCAN_gap_with_the_coupling_eV": 0.95, "valence_top_at": "Γ", "conduction_bottom_at": "M", "valence_spin_splitting_meV": 0, "valence_spin_splitting_coefficient_α_eV_Å": "under 0.05", "conduction_spin_splitting_meV": 0, "conduction_spin_splitting_coefficient_α_eV_Å": 0.06}, "measured": ["Measured on SnSSe (alloy, P-3m1): band gap 1.59 eV (nanostructure, diffuse reflectance)."], "structure": {"cell": {"a": 3.745, "c": 12.157}, "sites": [["Sn", "2b", "1/3", "2/3", 0], ["Se", "2a", 0, 0, 0.131], ["S", "2b", "1/3", "2/3", 0.3809]], "relaxed_in": "r²SCAN+rVV10", "starting_structure": "a calculated one from the Open Quantum Materials Database"}, "ground_state": {"method": "r²SCAN+rVV10", "program": "dft", "energy_above_hull_meV_per_atom": 13, "magnetic_order": "none"}, "notes_on_the_results": {"notes": ["Without the coupling, neither edge is a threefold level that lies clear of the other bands, so no split-off energy is given.", "Spins at the valence edge: the band's two branches lie within 1 meV of each other. Near Γ they have no splitting that is linear in k, or one with a coefficient under 0.05 eV Å.", "Spins at the conduction edge: the band's two branches lie within 1 meV of each other. Near M they part by 2αk, with a linear coefficient α of 0.06 eV Å along [0 1 0] and next to nothing across it. The spins keep mostly to one axis, along [2 1 0]. Their component along it makes up 100% of their squared length, with each direction of k weighted by its splitting squared. The points that are equivalent to it, or nearly, have other axes, and over them all the share is 50%. Rashba's pattern makes up 56% of the spins' squared length, with the same weights.", "The remaining notes are on the crystal's structure and ground state.", "Another structure of this formula, one from OQMD in space group Pmn2_1, lies 8 meV per atom below the crystal.", "At its size, the gap in r²SCAN+rVV10 is typically 20 to 40% too narrow, by our tests, and can be under half the real one."]}, "run_times": {"this_property": ["r²SCAN single point, 2 runs (6 atoms): 6 s (72 k-points) and 8 s (300 k-points) on 4 vCPUs (AMD EPYC).", "r²SCAN single point with band energies, 2 runs (6 atoms, 72 k-points): 10 s (bands at 26 k-points) and 13 s (bands at 64 k-points) on 4 vCPUs (AMD EPYC).", "r²SCAN+SOC single point with band energies (6 atoms, 72 k-points, with a search for the band edges over many further k-points): 15 s on 16 vCPUs (AMD EPYC).", "Together these used 6.5 vCPU-minutes."]}}